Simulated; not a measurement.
{"formula": "Hf3NiIr2Ga2Al", "space_group": "Amm2", "property": "plasma frequency and Fermi velocity", "method": {"name": "r²SCAN", "program": "The DFT code and BoltzTraP2 26.3.1", "known_error": "In our tests on 28 metals, its plasma frequencies missed the measured ones by 13% in the median and were mostly too high, most of all in the magnets Fe and FeSn, at 1.7 and 2.6 times the measured."}, "notes": ["BoltzTraP2 interpolated the bands from 1612 irreducible k-points. The sums over the Fermi surface are at 300 K, without spin–orbit coupling. The plasma frequency is Drude's, unscreened. All electrons are taken to have one mean free path λ, which isn't calculated. Correlations that make electrons heavier are left out."], "structure": {"cell": {"a": 3.218, "b": 12.607, "c": 7.227}, "sites": [["Hf", "2a", 0, 0, 0], ["Hf", "4d", 0, 0.1968, 0.4185], ["Ni", "2a", 0, 0, 0.6128], ["Ir", "4e", 0.5, 0.1644, 0.1167], ["Ga", "4e", 0.5, 0.1305, 0.7415], ["Al", "2b", 0.5, 0, 0.3551]], "relaxed_in": "r²SCAN", "starting_structure": "a calculated one from the Open Quantum Materials Database"}, "values": {"plasma_frequency_eV": 1.8, "rms_fermi_velocity_1e5_m_per_s": 3.28, "resistivity_times_mean_free_path_1e-16_ohm_m2": 55.8, "lowest_plasma_frequency_eV": 0.96, "highest_plasma_frequency_eV": 2.8, "resistivity_times_mean_free_path_along_best_axis_1e-16_ohm_m2": 25.8, "resistivity_times_mean_free_path_along_worst_axis_1e-16_ohm_m2": 136}, "ground_state": {"method": "r²SCAN", "program": "dft", "energy_above_hull_meV_per_atom": 4, "magnetic_order": "none"}, "notes_on_the_results": {"notes": ["The plasma frequency is 2.80 eV along a, 1.00 along b and 0.96 along c, with a root mean square of 1.80. On their own k-mesh, these sums have 0.19 states per eV and atom at the Fermi level.", "The resistivity times λ is 25.8 × 10⁻¹⁶ Ω m² along a, 131 along b and 136 along c, with a harmonic mean of 55.8."]}, "run_times": {"this_property": ["r²SCAN single point with band energies (9 atoms, 288 k-points, bands at 100 k-points): 52 s on 4 vCPUs (Intel Xeon).", "r²SCAN single point with band energies, 6 runs (9 atoms, 288 k-points): from 17 s (bands at 240 k-points) to 71 s (bands at 1,612 k-points) on 16 vCPUs (AMD EPYC), summing to 3.4 min.", "BoltzTraP2, band interpolation and Boltzmann transport, 4 runs (9 atoms, 5 bands): from 3 s (100 irreducible k-points) to 13 s (1,612 irreducible k-points) on 4 vCPUs (Intel Xeon), summing to 23 s.", "Together these used 59 vCPU-minutes."]}}